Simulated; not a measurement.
{"formula": "Ba2VO4", "space_group": "Pnma", "property": "orbital make-up of the electronic states", "method": {"name": "r²SCAN+U (U = 1 eV on V), with Löwdin's projections of the states", "program": "our DFT code", "known_error": "In our tests on eleven compounds of Cr to Ni, VASP's U, which acts on other orbitals than our DFT code's, gave the d states 1 to 9 points more of the valence edge, in one made the lowest empty state another band's, and moved the d states' centre up by up to 0.4 eV and the anion's p down by up to 0.6 in the five where those were compared, while another choice of orbitals often changes a share by 10 to 60% of itself."}, "notes": ["Our DFT code projects the states on free atoms' orbitals, made orthogonal by Löwdin's method, and our own script averages over energy, so counts and shares are approximate.", "A shell's centre is the mean energy of the middle 80% of its filled states, over all its element's atoms, and its marks are the means around their 10% and 90% points. Its count includes its share of the bonds, so a formally empty shell has one too.", "What a shell has below the lowest energy that is counted, as in the 2s bands of N, O and F, is left out, so its count can be short.", "Energies are from the valence-band top, and states are counted down to −12 eV, or −17 for Ba 5p. A shell may have gaps between its marks, so its centre is a mean and needn't be a level. Weight in a distant band can pull a mark far out, and the centre too.", "The U lowers the filled states of the shell that it acts on and raises the empty ones, so these figures depend on its size.", "The shares of the highest filled and the lowest empty state are means over any states that are degenerate with them. Those within 0.3 eV can differ, since a flatter band nearby can outweigh that state.", "The rest of the states lies in shells that aren't named, such as most elements' outer s, or in no orbital, as between the atoms. Most metals' empty p shells aren't projected on, so their neighbours' counts and shares take in part of that weight.", "The empty d shell of Ba is projected on for the shares, and not for the counts.", "The d shell of Ba is wide enough to take in part of the neighbours' states, so its weight in the filled states can be too high.", "These states are calculated without spin–orbit coupling, which would split Ba 5p.", "The remaining notes are on the crystal's structure and ground state.", "r²SCAN+U can choose the wrong magnetic order, or give one to a crystal that really has none.", "A U can give moments to a compound with one d electron that really has none, as it does the metal SrVO₃, and VO₂, whose ions really pair."], "caution": "The crystal's structure or ground state is in some doubt; see the notes after the results.", "values": {"filled_shells": {"Ba 5p": {"electrons_per_atom": 5.9, "centre_eV": -13.39, "lower_mark_eV": -13.9, "upper_mark_eV": -12.5}, "V 3d": {"electrons_per_atom": 3.1, "centre_eV": -4.44, "lower_mark_eV": -5.6, "upper_mark_eV": -0.1}, "O 2p": {"electrons_per_atom": 5.0, "centre_eV": -4.42, "lower_mark_eV": -5.5, "upper_mark_eV": -3.4}}, "shares_within_0.3_eV_of_the_valence_band_top_percent": {"V 3d": 62, "O 2p": 29, "Ba 5d": 5, "the rest": 3}, "shares_within_0.3_eV_of_the_conduction_band_bottom_percent": {"V 3d": 70, "O 2p": 18, "Ba 5d": 9, "the rest": 3}, "shares_of_the_highest_filled_state_percent": {"V 3d": 63, "O 2p": 32, "Ba 5d": 3, "the rest": 3}, "shares_of_the_lowest_empty_state_percent": {"V 3d": 65, "Ba 5d": 19, "O 2p": 14, "the rest": 2}, "other_spins_edge_below_the_valence_band_top_eV": 3.16, "other_spins_edge_above_the_conduction_band_bottom_eV": 0.59, "top_and_bottom_have_opposite_spins": false}, "structure": {"cell": {"a": 7.691, "b": 5.982, "c": 10.444}, "sites": [["Ba", "4c", 0.0007, 0.25, 0.1958], ["Ba", "4c", 0.152, 0.25, 0.5735], ["V", "4c", 0.2175, 0.25, 0.9209], ["O", "4c", 0.3225, 0.25, 0.0767], ["O", "4c", 0.4867, 0.25, 0.589], ["O", "8d", 0.2033, 0.0031, 0.3539]], "relaxed_in": "r²SCAN+U (U = 1 eV on V)", "starting_structure": "a guess, made by putting other elements into another crystal's structure, and relaxing or resizing it with learned potentials"}, "ground_state": {"method": "r²SCAN+U", "program": "our DFT code", "energy_above_hull_meV_per_atom": 6, "magnetic_order": "ferromagnetic", "kind_of_order_is_decided_in_this_method": false}, "notes_on_the_results": {"notes": ["The highest energy at which Ba 5p holds most of the states is −12.84 eV, and the next band begins 6.90 eV above that.", "The remaining notes are on the crystal's structure and ground state.", "The crystal lies 6 meV per atom above another structure of this formula, one from the Materials Project in space group P2_1/c.", "The lowest calculated mixture of competing phases rests on the fitted energy of V, with which that metal's compounds are usually off by 0.1 eV for each of its atoms, and seldom by over 0.3. Alloys and other metal-rich compounds of V are left out in r²SCAN+U, and one of them might lower the mixture.", "The magnetic order is undecided, since the lowest states are too close to rank with confidence.", "The gap depends on the order: in r²SCAN+U and on the same k-points, another state, with opposed spins and no net moment, has a gap that is 0.12 eV wider.", "The electrons with a U may settle in several states, and this is the lowest that a search found in this cell."]}, "run_times": {"this_property": ["Our DFT code, r²SCAN+U single point with density of states, 2 runs (28 atoms, 60 k-points, 480-point k-mesh for the density of states, spin-polarised): 2.7 to 3.1 min each on 16 vCPUs (AMD EPYC).", "Of these, the runs added for the analysis of the shells (methods run: r²SCAN+U) used 43 vCPU-minutes.", "Of these, the runs added for the analysis of the band edges (methods run: r²SCAN+U) used 50 vCPU-minutes.", "A calculation may also rest on runs that weren't added for it."]}}